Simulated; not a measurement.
{"formula": "NiRh3Al4", "space_group": "P4/mmm", "property": "electric field gradients and quadrupole couplings", "method": {"name": "r²SCAN", "program": "our DFT code", "known_error": "In our tests on 74 crystals, 83 quadrupole couplings of various elements lay typically 10% from the measured ones, and within 25% four times in five, though small ones can be far off."}, "notes": ["The gradients are for atoms at rest. Vzz is the tensor's principal value of largest size. A coupling is the size of eQVzz/h, for the isotope's tabulated quadrupole moment Q (Stone, IAEA, INDC(NDS)-0833, 2021). A site's number counts its element's sites in the structure's order.", "The gradient at Ni is less sure than the known error says. In our repeats of gradients over 0.3 × 10²¹ V/m² that passed our other checks, our DFT code's and VASP's sizes differed by over a quarter at 17 of 48 sites of Ni and 12 of 44 of Ir, against 4% of all others."], "caution": "Some of these results are doubtful; see the notes after them.", "structure": {"cell": {"a": 2.968, "c": 11.682}, "sites": [["Ni", "1a", 0, 0, 0], ["Rh", "1b", 0, 0, 0.5], ["Rh", "2g", 0, 0, 0.244], ["Al", "2h", 0.5, 0.5, 0.1165], ["Al", "2h", 0.5, 0.5, 0.3717]], "relaxed_in": "r²SCAN", "starting_structure": "a calculated one from the Alexandria database"}, "values": {"sites": {"Ni": {"Vzz_1e21_V_per_m2": 1.23, "asymmetry": 0.0, "isotope": "61Ni", "quadrupole_coupling_size_MHz": 4.83, "highest_NQR_line_MHz": 2.41}, "Rh1": {"Vzz_1e21_V_per_m2": 0.15, "asymmetry": 0.0}, "Rh2": {"Vzz_1e21_V_per_m2": 1.05, "asymmetry": 0.0}, "Al1": {"Vzz_1e21_V_per_m2": -0.17, "asymmetry": 0.0, "Vzz_axis": "along c (towards a neighbouring Al)", "isotope": "27Al", "quadrupole_coupling_size_MHz": 0.602, "highest_NQR_line_MHz": 0.18}, "Al2": {"Vzz_1e21_V_per_m2": -0.03}}}, "ground_state": {"method": "r²SCAN", "program": "our DFT code", "energy_above_hull_meV_per_atom": 13, "magnetic_order": "none"}, "notes_on_the_results": {"notes": ["At Al2, a coarser mesh of k-points changes the gradient by 23%.", "By Löwdin's projections, Al1's p orbital along the axis of Vzz holds 0.78 electrons, and the two across it 0.78 each on average; Al2's p orbital along the axis of Vzz holds 0.72 electrons, and the two across it 0.72 each on average. These counts move charge from anions to cations, so they compare only between sites with like neighbours, and to about 0.03 electron. In our tests an imbalance of under 0.2 electron followed the gradient poorly.", "At Ni, Rh1 and Rh2, a coarser mesh of k-points may change the gradient by up to a quarter, or by 0.04 × 10²¹ V/m² where it is small.", "At Al2 the asymmetry comes out as 0.00, with Vzz along c, and 27Al's coupling and highest NQR line as 0.114 and 0.034 MHz. Only Vzz is given as a value, and it shows only that the gradient is near zero, since in a metal so small a one may be mostly the k-mesh's noise."]}, "run_times": {"this_property": ["Our DFT code, r²SCAN single point with electric field gradients (8 atoms, 3,920 k-points): 13 s on 16 vCPUs (AMD EPYC).", "Our DFT code, r²SCAN single point with electric field gradients (8 atoms, 1,800 k-points): 24 s on 4 vCPUs (AMD EPYC).", "Our DFT code, r²SCAN single point (8 atoms, 864 k-points): 18 s on 4 vCPUs (AMD EPYC).", "Together these used 6.3 vCPU-minutes."]}}